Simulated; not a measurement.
{"formula": "Hg2SeS", "space_group": "I-42d", "property": "lattice thermal conductivity", "of": {"temperature_K": 600}, "method": {"name": "the phonons' Boltzmann equation with three-phonon, four-phonon and isotope scattering but none by electrons, and wave-like tunnelling between branches, on forces from r²SCAN+rVV10", "program": "The DFT code, phono3py 4.13 and FourPhonon 1.3, with our own scripts for the force constants", "known_error": "In our tests near 300 K, some in PBEsol, crystals that were too anharmonic for this method or had imaginary modes came out at 0.3 to 4 times the measured value."}, "notes": ["Se and S are ordered here on sites with like surroundings, over which a real sample may mix them at random. The conductivity is the ordered model's. Scattering by disorder is left out, so the disordered alloy's may be several times lower, above all where it mixes unlike masses.", "The supercells' electrons are smeared by 0.2 eV, which weakens any anomaly that comes from the Fermi surface.", "Wavevectors q are in the reciprocal axes of the conventional cell.", "The values leave out spin–orbit coupling."], "caution": "Some of these results are doubtful; see the notes after them.", "values": {"conductivity_W_per_m_K": null}, "structure": {"cell": {"a": 6.021, "c": 12.019}, "sites": [["Hg", "8d", 0.2647, 0.25, 0.125], ["Se", "4a", 0, 0, 0], ["S", "4b", 0, 0, 0.5]], "relaxed_in": "r²SCAN+rVV10", "starting_structure": "a calculated one from the Alexandria database"}, "ground_state": {"method": "r²SCAN+rVV10", "program": "dft", "energy_above_hull_meV_per_atom": 35, "magnetic_order": "none"}, "notes_on_the_results": {"notes": ["The conductivity isn't settled, since in displacements as large as thermal motion's at 600 K the cubic forces are 39.2% of the harmonic ones, and we trust force constants of the lattice at rest only up to 30%. The fitted force constants give no imaginary phonon.", "Its phonons' widths are on average 61.2% of their frequencies, counting none as over 100%, where we trust this perturbation theory only up to 8%. Without four-phonon scattering, whose calculated rates are unsure once they are so high, the mean width would be 12.9%. The solution itself came to 0.33 W/(m K), as a mean over directions. That and the figures below may be far off, and count as no values. In our tests, crystals that were too anharmonic mostly came out at 0.4 to 0.9 times their measured conductivities, but CuI at 4 times. The force constants were fitted to the forces in 140 randomly displaced supercells, without the long-range forces of Born charges, which need a gap.", "By direction, the solution came to 0.33 W/(m K) in the plane of a and b, and 0.33 along c.", "In r²SCAN+rVV10 the crystal has no gap, or one of under 0.1 eV. Heat that electrons carry, which is most of a good metal's, is left out, and so is their scattering of phonons. In our test, InAs, InSb and black phosphorus, whose calculated gaps are under 0.1 eV, came within 13% of their measured conductivities. Cu, TiC and θ-TaN came within 15% of the lattice's part in published calculations that have that scattering, but W was 4 times as high. Al was about 2 to 3.5 times as high as published even without it. TiN, HfN, TaC and NbC, which were checked for their high values, were 4 to 9 times as high as published lattice parts.", "The heat capacity is 1.50 MJ/(m³ K). In displacements as large as classical thermal motion's, the cubic forces are 39% of the harmonic ones. The strongest bonds set that figure, which says little of a loosely held atom. Over all the modes, most of which carry little heat, the phonons' widths are on average 61.2% of their frequencies, and would be 12.9% without four-phonon scattering. Four-phonon collisions make 69% of the scattering of those that carry the heat.", "Half of the heat is carried by phonons below 62 cm⁻¹, and nine tenths below 89, in a spectrum that reaches 268 and whose widest gap runs from 175 to 230. Half is carried by free paths of over 0.80 nm, in modes that hold 2.1% of the heat capacity. Half is carried by phonons that are faster than 1.4 km/s, and half by those that live longer than 0.55 ps. These medians follow whichever modes still carry the heat, so more scattering can raise them.", "By frequency, in steps of 20 cm⁻¹ from zero, the shares of the heat are 14, 10, 22, 28, 20, 0, 0 and 3%, with 3% above 160. By branch, counted from the lowest at each wavevector, the first 6 carry 8, 2, 2, 1, 3 and 1%, and the other 18 together 82%.", "These are the 8 modes with the largest shares of the heat on this mesh of 1,210 wavevectors, each with its number of equivalent wavevectors, its frequency, speed and lifetime, and their joint share: branch 1 at q = (1/11, 0, 0), ×4, 7 cm⁻¹, 1.4 km/s, 8.8 ps, 3.6%; branch 9 at q = (2/11, 1/11, 2/5), ×16, 48 cm⁻¹, 2.6 km/s, 0.58 ps, 2.0%; branch 9 at q = (3/11, 2/11, 1/5), ×16, 55 cm⁻¹, 2.3 km/s, 0.65 ps, 1.7%; branch 9 at q = (3/11, 1/11, 1/5), ×16, 49 cm⁻¹, 2.5 km/s, 0.57 ps, 1.7%; branch 9 at q = (2/11, 1/11, 3/5), ×16, 57 cm⁻¹, 2.2 km/s, 0.61 ps, 1.5%; branch 9 at q = (3/11, 1/11, 2/5), ×16, 56 cm⁻¹, 2.3 km/s, 0.52 ps, 1.3%; branch 1 at q = (1/11, 0, 1/5), ×8, 6 cm⁻¹, 0.85 km/s, 4.6 ps, 1.2%; branch 9 at q = (4/11, 1/11, 1/5), ×16, 59 cm⁻¹, 2.1 km/s, 0.53 ps, 1.2%. The modes nearest Γ also stand for the longer waves that the mesh misses, so their shares, and those of the lowest frequencies, depend on the mesh. The four-phonon rates are sampled at random, so the lifetime and share of a mode that is scattered mostly that way can be far off.", "It would be 140% higher without four-phonon scattering, the same with one isotope of each element, and the same by relaxation times. The rise without four-phonon scattering is more than those collisions' share suggests, partly since it rests on modes with little other scattering, which are sampled coarsely. Tunnelling between modes gives 83% of it, or 0.28 W/(m K), which is left out of the shares of the heat above. In grains of 100 nm, whose walls scatter every phonon, it is 0.33 W/(m K), or 100% as much. Of the heat in those grains, tunnelling aside, half is carried below 62 cm⁻¹ and nine tenths below 90, and the lowest three branches carry 12%. Tunnelling isn't calculated again for the mean values without four-phonon scattering, with one isotope of each element and in grains, but is held at 0.28 W/(m K).", "By the fitted force constants, the lowest optical mode at Γ is 9 cm⁻¹, moving the atoms mostly perpendicular to c, with 89% of its kinetic energy on Hg; and the lowest mode of the waves that double the cell, at the zone-boundary point q = (0, 0, 1), is 11 cm⁻¹, with 89% of its kinetic energy on Hg. Under 40 cm⁻¹ the fit can be off by tens of cm⁻¹, and can hide a weak instability.", "At 600 K its phonons are strongly damped. Heat then also shifts their frequencies, which is left out, and can change the value by a third or more.", "Its harmonic spectrum, by frozen waves, leaves it unsettled whether any mode is imaginary.", "The remaining notes are on the crystal's structure and ground state.", "The ground state's bands, in r²SCAN+rVV10, touch or overlap only slightly, and that functional can close a real gap."]}, "run_times": {"this_property": ["Drawing of randomly displaced supercells: 1 s on 4 vCPUs (AMD EPYC).", "r²SCAN+rVV10 single point, 144 runs: from 17 s (24 atoms, 36 k-points) to 85 s (40 atoms, 60 k-points) on 16 vCPUs, summing to 83 min.", "phono3py and FourPhonon, phonon Boltzmann transport with three-phonon scattering and randomly sampled four-phonon processes, after a fit of force constants to given forces (8 atoms, 1,210 three-phonon q-points): 3.8 min on 16 vCPUs (AMD EPYC).", "Together these used 23 vCPU-hours."]}}